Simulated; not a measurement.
{"formula": "V2O5", "space_group": "Pnma", "property": "phonon spectrum", "method": {"name": "harmonic phonons by finite displacements in r²SCAN+rVV10", "program": "The DFT code for the forces and phonopy 4.13 for the interpolation, with our own scripts for the force constants and sums", "known_error": "In our tests of r²SCAN on insulators without moments, the highest optical frequency at Γ, without any longitudinal shift, was typically 1.3% from the measured one (91 crystals) and the entropy at 298 K 1.2% (62), with nine in ten within about 6 and 4%, but one soft polar mode was 30% too low."}, "notes": ["The force constants are from frozen waves at 10 distinct wavevectors, on a superlattice that is at least 14 Å across.", "The LO–TO splitting is from Born charges and ε∞ found by perturbation theory with r²SCAN.", "The optical frequencies at Γ are without the shift of the longitudinal modes.", "The sums over the modes are given whether or not the crystal survives to each temperature, and leave out anharmonicity and thermal expansion.", "An instability between the calculated wavevectors could be missed, as could a weak one to a uniform strain.", "The Debye temperature is that of a Debye spectrum with the same mean frequency, and can lie far from the usual one, which rests on the sound waves.", "The dispersion's lines are in the reciprocal axes of the conventional cell, and run from Γ up to the wave that doubles the primitive cell. A point with * is interpolated, which is least sure for the lowest branches, and can make a real mode imaginary. At ζ = 0 the longitudinal modes have their shift for that direction.", "Wavevectors q are in the reciprocal axes of the conventional cell.", "The remaining notes are on the crystal's structure and ground state.", "In our tests on thirteen oxides of pentavalent V, the gap in r²SCAN was from 13% narrower than the measured one to 30% wider, and more often wider."], "caution": "The crystal's structure or ground state is in some doubt; see the notes after the results.", "values": {"has_imaginary_modes": false, "highest_frequency_cm-1": 1111, "optical_frequencies_at_gamma_cm-1": [58, 61, 66, 74, 86, 93, 98, 98, 98, 107, 110, 131, 144, 146, 158, 159, 160, 171, 171, 194, 216, 220, 228, 237, 242, 252, 267, 269, 270, 274, 275, 276, 278, 284, 286, 288, 291, 291, 294, 310, 312, 342, 363, 363, 370, 395, 400, 406, 406, 420, 428, 493, 493, 502, 504, 514, 514, 543, 544, 560, 572, 628, 641, 652, 654, 700, 700, 729, 729, 759, 759, 780, 862, 1037, 1059, 1060, 1071, 1076, 1086, 1096, 1104], "highest_longitudinal_frequency_at_gamma_cm-1": 1111, "frequencies_at_zone_boundary_cm-1": {"q = (1/2, 0, 0)": [41, 41, 50, 50, 58, 58, 75, 75, 86, 86, 93, 93, 119, 119, 145, 145, 148, 148, 158, 158, 172, 172, 198, 198, 227, 227, 235, 235, 259, 259, 267, 267, 270, 270, 274, 274, 286, 286, 291, 291, 310, 310, 315, 315, 349, 349, 367, 367, 388, 388, 421, 421, 494, 494, 501, 501, 514, 514, 530, 530, 545, 545, 579, 579, 627, 627, 650, 650, 700, 700, 729, 729, 772, 772, 870, 870, 1060, 1060, 1062, 1062, 1088, 1088, 1096, 1096], "q = (0, 0, 1/2)": [44, 44, 48, 48, 61, 61, 83, 83, 84, 84, 96, 96, 107, 107, 145, 145, 148, 148, 160, 160, 171, 171, 203, 203, 225, 225, 239, 239, 257, 257, 267, 267, 275, 275, 277, 277, 287, 287, 290, 290, 295, 295, 313, 313, 351, 351, 370, 370, 401, 401, 406, 406, 425, 425, 493, 493, 503, 503, 514, 514, 544, 544, 566, 566, 632, 632, 672, 672, 700, 700, 729, 729, 760, 760, 821, 821, 1050, 1050, 1076, 1076, 1086, 1086, 1110, 1110], "q = (1/2, 0, 1/2)": [57, 57, 58, 58, 68, 68, 70, 70, 73, 73, 87, 87, 123, 123, 145, 145, 147, 147, 160, 160, 173, 173, 194, 194, 228, 228, 234, 234, 259, 259, 267, 267, 267, 267, 275, 275, 288, 288, 290, 290, 312, 312, 315, 315, 350, 350, 367, 367, 389, 389, 418, 418, 494, 494, 503, 503, 514, 514, 537, 537, 550, 550, 560, 560, 633, 633, 642, 642, 700, 700, 729, 729, 797, 797, 815, 815, 1059, 1059, 1070, 1070, 1087, 1087, 1100, 1100], "q = (0, 1/2, 0)": [88, 88, 101, 101, 106, 106, 117, 117, 130, 130, 133, 133, 144, 144, 172, 172, 189, 189, 191, 191, 197, 197, 205, 205, 226, 226, 233, 233, 278, 278, 294, 294, 335, 335, 336, 336, 348, 348, 352, 352, 359, 359, 364, 364, 411, 411, 412, 412, 428, 428, 428, 428, 466, 466, 471, 471, 475, 475, 485, 485, 564, 564, 565, 565, 632, 632, 637, 637, 786, 786, 806, 806, 828, 828, 841, 841, 1040, 1040, 1051, 1051, 1068, 1068, 1072, 1072], "q = (1/2, 1/2, 0)": [92, 92, 92, 92, 114, 114, 114, 114, 130, 130, 130, 130, 160, 160, 160, 160, 187, 187, 187, 187, 204, 204, 204, 204, 230, 230, 230, 230, 288, 288, 288, 288, 331, 331, 331, 331, 351, 351, 351, 351, 361, 361, 361, 361, 416, 416, 416, 416, 428, 428, 428, 428, 459, 459, 459, 459, 486, 486, 486, 486, 566, 566, 566, 566, 634, 634, 634, 634, 793, 793, 793, 793, 837, 837, 837, 837, 1045, 1045, 1045, 1045, 1070, 1070, 1070, 1070], "q = (0, 1/2, 1/2)": [94, 94, 98, 98, 106, 106, 116, 116, 124, 124, 130, 130, 146, 146, 171, 171, 183, 183, 196, 196, 204, 204, 207, 207, 230, 230, 232, 232, 278, 278, 292, 292, 332, 332, 332, 332, 347, 347, 355, 355, 359, 359, 365, 365, 410, 410, 414, 414, 428, 428, 428, 428, 465, 465, 473, 473, 478, 478, 482, 482, 564, 564, 565, 565, 632, 632, 638, 638, 786, 786, 805, 805, 828, 828, 841, 841, 1040, 1040, 1051, 1051, 1068, 1068, 1072, 1072], "q = (1/2, 1/2, 1/2)": [96, 96, 96, 96, 110, 110, 110, 110, 128, 128, 128, 128, 157, 157, 157, 157, 188, 188, 188, 188, 209, 209, 209, 209, 230, 230, 230, 230, 288, 288, 288, 288, 328, 328, 328, 328, 349, 349, 349, 349, 364, 364, 364, 364, 416, 416, 416, 416, 428, 428, 428, 428, 460, 460, 460, 460, 485, 485, 485, 485, 566, 566, 566, 566, 634, 634, 634, 634, 793, 793, 793, 793, 837, 837, 837, 837, 1046, 1046, 1046, 1046, 1070, 1070, 1070, 1070]}, "dispersion_cm-1": {"(ζ, 0, 0)": {"ζ = 0": [0, 0, 0, 58, 61, 66, 74, 86, 93, 98, 98, 99, 107, 110, 131, 144, 146, 158, 159, 160, 171, 171, 194, 216, 220, 228, 237, 242, 252, 267, 270, 270, 274, 275, 276, 279, 284, 285, 288, 291, 291, 294, 310, 312, 342, 363, 370, 371, 395, 400, 406, 409, 428, 493, 493, 502, 504, 514, 514, 543, 544, 555, 572, 597, 628, 641, 654, 655, 700, 700, 729, 729, 759, 780, 862, 877, 1059, 1060, 1061, 1071, 1076, 1086, 1097, 1104], "ζ = 1/4*": [24, 27, 44, 52, 59, 63, 77, 82, 86, 89, 95, 98, 101, 124, 139, 144, 146, 155, 158, 159, 171, 172, 195, 208, 222, 229, 235, 239, 254, 266, 268, 268, 270, 273, 274, 274, 284, 288, 291, 291, 303, 303, 312, 313, 343, 356, 370, 373, 387, 394, 416, 417, 462, 493, 493, 502, 505, 514, 514, 542, 543, 556, 574, 590, 631, 635, 649, 655, 700, 700, 729, 729, 763, 779, 864, 875, 1060, 1060, 1061, 1067, 1081, 1088, 1095, 1101], "ζ = 1/2": [41, 41, 50, 50, 58, 58, 75, 75, 86, 86, 93, 93, 119, 119, 145, 145, 148, 148, 158, 158, 172, 172, 198, 198, 227, 227, 235, 235, 259, 259, 267, 267, 270, 270, 274, 274, 286, 286, 291, 291, 310, 310, 315, 315, 349, 349, 367, 367, 388, 388, 421, 421, 494, 494, 501, 501, 514, 514, 530, 530, 545, 545, 579, 579, 627, 627, 650, 650, 700, 700, 729, 729, 772, 772, 870, 870, 1060, 1060, 1062, 1062, 1088, 1088, 1096, 1096]}, "(0, ζ, 0)": {"ζ = 0": [0, 0, 0, 58, 61, 66, 74, 86, 93, 98, 98, 98, 107, 110, 131, 144, 146, 158, 159, 160, 171, 171, 194, 216, 220, 237, 241, 242, 252, 267, 269, 274, 275, 275, 276, 278, 285, 288, 291, 291, 294, 309, 310, 312, 342, 363, 363, 370, 395, 400, 406, 406, 420, 428, 493, 500, 502, 504, 514, 543, 544, 560, 572, 628, 641, 652, 655, 700, 700, 729, 729, 759, 759, 780, 847, 862, 1037, 1059, 1060, 1071, 1076, 1086, 1096, 1104], "ζ = 1/4*": [69, 74, 77, 78, 92, 97, 98, 99, 102, 112, 124, 132, 149, 154, 167, 173, 177, 188, 194, 194, 194, 199, 207, 210, 220, 220, 234, 236, 263, 270, 278, 285, 298, 300, 311, 317, 323, 323, 330, 333, 343, 344, 351, 352, 373, 374, 381, 391, 392, 398, 411, 420, 424, 426, 468, 468, 479, 480, 509, 511, 550, 552, 607, 614, 632, 634, 637, 642, 719, 795, 796, 808, 824, 826, 827, 859, 1036, 1052, 1054, 1062, 1071, 1077, 1085, 1085], "ζ = 1/2": [88, 88, 101, 101, 106, 106, 117, 117, 130, 130, 133, 133, 144, 144, 172, 172, 189, 189, 191, 191, 197, 197, 205, 205, 226, 226, 233, 233, 278, 278, 294, 294, 335, 335, 336, 336, 348, 348, 352, 352, 359, 359, 364, 364, 411, 411, 412, 412, 428, 428, 428, 428, 466, 466, 471, 471, 475, 475, 485, 485, 564, 564, 565, 565, 632, 632, 637, 637, 786, 786, 806, 806, 828, 828, 841, 841, 1040, 1040, 1051, 1051, 1068, 1068, 1072, 1072]}, "(0, 0, ζ)": {"ζ = 0": [0, 0, 0, 58, 66, 68, 74, 86, 93, 98, 98, 98, 110, 112, 131, 144, 146, 158, 159, 160, 171, 171, 194, 216, 220, 228, 237, 242, 252, 267, 269, 270, 274, 275, 278, 278, 284, 285, 288, 291, 291, 294, 310, 312, 342, 363, 363, 375, 400, 403, 406, 406, 420, 428, 493, 493, 502, 504, 514, 514, 543, 544, 560, 572, 628, 641, 652, 687, 700, 700, 729, 729, 759, 765, 780, 862, 1037, 1059, 1071, 1075, 1086, 1096, 1104, 1111], "ζ = 1/4*": [23, 25, 32, 61, 64, 67, 74, 80, 93, 93, 97, 99, 106, 109, 138, 144, 146, 156, 159, 160, 171, 171, 196, 212, 222, 228, 238, 241, 253, 264, 267, 269, 275, 275, 277, 278, 285, 289, 289, 290, 291, 295, 311, 313, 344, 359, 365, 374, 400, 404, 404, 407, 421, 427, 493, 493, 503, 504, 514, 515, 543, 544, 561, 570, 629, 637, 659, 682, 700, 700, 729, 729, 759, 762, 793, 849, 1041, 1056, 1073, 1077, 1084, 1092, 1107, 1111], "ζ = 1/2": [44, 44, 48, 48, 61, 61, 83, 83, 84, 84, 96, 96, 107, 107, 145, 145, 148, 148, 160, 160, 171, 171, 203, 203, 225, 225, 239, 239, 257, 257, 267, 267, 275, 275, 277, 277, 287, 287, 290, 290, 295, 295, 313, 313, 351, 351, 370, 370, 401, 401, 406, 406, 425, 425, 493, 493, 503, 503, 514, 514, 544, 544, 566, 566, 632, 632, 672, 672, 700, 700, 729, 729, 760, 760, 821, 821, 1050, 1050, 1076, 1076, 1086, 1086, 1110, 1110]}}, "density_of_states": {"bin_width_cm-1": 100, "percent_of_modes": [9, 17, 16, 15, 12, 7, 6, 4, 5, 0, 9, 0]}, "mean_frequency_cm-1": 427, "mean_frequency_by_element_cm-1": {"V": 367, "O": 451}, "debye_temperature_of_the_mean_frequency_K": 820, "widest_gap_cm-1": 159, "branch_groups": [{"branches": 28, "range_cm-1": [0, 242], "kinetic_energy_percent": {"O": 64, "V": 36}}, {"branches": 48, "range_cm-1": [252, 877], "kinetic_energy_percent": {"O": 75, "V": 25}}, {"branches": 8, "range_cm-1": [1036, 1111], "kinetic_energy_percent": {"O": 75, "V": 25}}], "zero_point_energy_meV_per_atom": 79.5, "vibrational_free_energy_meV_per_atom": {"50 K": 79, "100 K": 78, "200 K": 69, "298 K": 54, "600 K": -27, "1000 K": -187}, "vibrational_entropy_J_per_K_mol_atoms": {"50 K": 1.3, "100 K": 4.6, "200 K": 11.9, "298 K": 18.1, "600 K": 32.2, "1000 K": 44.1}, "isochoric_heat_capacity_J_per_K_mol_atoms": {"50 K": 2.8, "100 K": 7.3, "200 K": 13.8, "298 K": 17.6, "600 K": 22.3, "1000 K": 23.9}, "isochoric_specific_heat_at_298_K_J_per_g_K": 0.676, "mean_on_site_force_constant_N_per_m": {"V": 636, "O": 274}, "rms_displacement_along_one_axis_at_298_K_Å": {"V": 0.082, "O": 0.111}, "rms_displacement_along_one_axis_at_0_K_Å": {"V": 0.041, "O": 0.063}, "rms_displacement_by_axis_at_298_K_Å": {"V": {"a": 0.079, "b": 0.07, "c": 0.096}, "O": {"a": 0.109, "b": 0.107, "c": 0.117}}}, "measured": ["Measured on V2O5 (Pmmn): heat capacity 127.7 J/(mol K) (298 K).", "Measured on V2O5 (Pmmn): heat capacity 127.7 J/(mol K), or 18.24 J/(K·mol of atoms) (298 K).", "Measured on V2O5 (Pmmn): heat capacity 127.7 J/(mol K) (298.15 K, evaluated compilation).", "Measured on V2O5 (layered V2O5 (PDF 41-1426), Pmmn): highest zone-centre phonon 996 cm⁻¹ (powder, operando Raman spectroscopy).", "Measured on V2O5 (Pmmn): standard entropy 31.3 cal/(mol K) (298.15 K).", "Measured on V2O5 (Pmmn): standard entropy 130 J/(mol K) (298.15 K).", "Measured on V2O5 (Pmmn): standard entropy 131 J/(mol K) (298 K)."], "structure": {"cell": {"a": 9.897, "b": 3.555, "c": 9.849}, "sites": [["V", "4c", 0.0703, 0.25, 0.1064], ["V", "4c", 0.374, 0.25, 0.0168], ["O", "4c", 0.0711, 0.25, 0.5372], ["O", "4c", 0.2441, 0.25, 0.1437], ["O", "4c", 0.2882, 0.25, 0.8826], ["O", "4c", 0.4359, 0.25, 0.544], ["O", "4c", 0.4955, 0.25, 0.2523]], "relaxed_in": "r²SCAN+rVV10", "starting_structure": "a calculated one from the Materials Project"}, "ground_state": {"method": "r²SCAN+rVV10", "program": "dft", "energy_above_hull_meV_per_atom": 26, "magnetic_order": "none"}, "notes_on_the_results": {"notes": ["The zone's boundary is listed only where a wave doubles the cell. The softest mode there has 54% of its kinetic energy on V and 46% on O, and moves the atoms mostly along c. O moves furthest.", "The remaining notes are on the crystal's structure and ground state.", "The crystal lies 26 meV per atom above another structure of this formula, one from our own calculations in space group P4/n.", "Another structure of this formula, a measured one (COD 2020756) in space group Pmmn, lies 13 meV per atom below the crystal."]}, "run_times": {"this_property": ["r²SCAN+rVV10 single point, 157 runs: from 17 s (28 atoms, 96 k-points) to 2.6 min (112 atoms, 24 k-points) on 16 vCPUs, summing to 3.0 h.", "r²SCAN DFPT permittivity and Born charges with their ground state (28 atoms, 40 k-points, further k-points of its own for the field's response): 21 s on 16 vCPUs (AMD EPYC).", "phonopy, phonon spectrum and thermal properties from given force constants (28 atoms): 6 s on 4 vCPUs (AMD EPYC).", "phonopy, phonon density of states from given force constants (28 atoms): 4 s on 4 vCPUs (AMD EPYC).", "phonopy, phonon dispersion from given force constants (28 atoms): 2 s on 4 vCPUs (AMD EPYC).", "Together these used 48 vCPU-hours."]}}